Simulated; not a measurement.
{"formula": "K2Tl3OsO6", "space_group": "C2/m", "property": "a calculation that gave no result", "of": {"calculation": "magnetocrystalline anisotropy", "settings": {"functional": "r2SCAN", "self-consistent": false}}, "method": {"name": "magnetocrystalline anisotropy, for the crystal as relaxed in r²SCAN", "program": "dft"}, "notes": ["The remaining notes are on the crystal's structure and ground state.", "Without a U, r²SCAN can turn an insulating oxide or halide with moments into a metal.", "The magnetic orders were compared without spin–orbit coupling, which is strong on Os, and can change which is lowest.", "r²SCAN can give a metal moments that are too large, or that the real one lacks, and can choose the wrong order."], "structure": {"cell": {"a": 6.355, "b": 11.257, "c": 6.104, "beta": 107.43}, "sites": [["K", "4g", 0, 0.17, 0], ["Tl", "2c", 0, 0, 0.5], ["Tl", "4h", 0, 0.3426, 0.5], ["Os", "2b", 0, 0.5, 0], ["O", "4i", 0.3262, 0, 0.2202], ["O", "8j", 0.1819, 0.3827, 0.1789]], "relaxed_in": "r²SCAN", "starting_structure": "a calculated one from the Alexandria database"}, "ground_state": {"method": "r²SCAN", "program": "dft", "energy_above_hull_meV_per_atom": 19, "magnetic_order": "ferromagnetic"}, "notes_on_the_results": {"notes": ["The anisotropy is not settled, since the spins' response to spin–orbit coupling could not be solved.", "The remaining notes are on the crystal's structure and ground state.", "The ground state's Fermi level lies about 0.5 eV above a gap of about 0.3 eV, with 1 electron between them for every 12 atoms."]}, "run_times": {"this_calculation": ["r²SCAN single point with force-theorem magnetic anisotropy, stopped by an error (12 atoms, 192 k-points, spin-polarised): 68 s on 16 vCPUs (Intel Xeon)."]}}